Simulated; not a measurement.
{"formula": "Dy2CdS4", "space_group": "Fd-3m", "property": "infrared spectrum", "method": {"name": "r²SCAN+rVV10, from the harmonic vibrations at Γ and the Born charges, with the response to a field in r²SCAN", "program": "our DFT code", "known_error": "In our tests of r²SCAN on 200 measured infrared and Raman lines of 41 crystals, half of the frequencies were within 1.6% and nine in ten within 7%, soft ones worst, but no intensity was compared with a measurement; none of those tests used our PAW files with 4f in the core."}, "notes": ["By symmetry, the optical modes are A1g + Eg + 3T2g, seen in Raman spectra alone; 4T1u, seen in infrared spectra alone; and 2A2u + 2Eu + T1g + 2T2u, seen in neither.", "Only a few kinds of bond are examined in naming a mode's motion, so it may also stretch others.", "The lines are at their harmonic, transverse frequencies. Stability away from Γ wasn't calculated. Intensities are areas, averaged over directions and for a mole of the formula as it's written. A relative one has the largest as 100, and is null where symmetry forbids the line. Only the main shares of the kinetic energy are given.", "The remaining notes are on the crystal's structure and ground state.", "Dy is calculated as trivalent, with its 4f electrons held in the core, so their moment and levels are left out. Its PAW file is pslibrary's, regenerated with an added f projector that was set by agreement with VASP.", "The gap in r²SCAN+rVV10 is typically 20 to 30% too narrow, by our tests."], "values": {"infrared_active_lines": 4, "strongest_line_cm-1": 187, "its_intensity_km_per_mol": 1988, "total_intensity_km_per_mol": 3060, "highest_polar_longitudinal_frequency_cm-1": 327, "lines": [{"frequency_cm-1": 45, "symmetry": "T2u", "relative_intensity": null, "raman_active": false, "kinetic_energy": "Dy 85%"}, {"frequency_cm-1": 73, "symmetry": "T1u", "relative_intensity": 1, "raman_active": false, "kinetic_energy": "Cd 47%, Dy 42%"}, {"frequency_cm-1": 87, "symmetry": "Eu", "relative_intensity": null, "raman_active": false, "kinetic_energy": "Dy 93%"}, {"frequency_cm-1": 94, "symmetry": "T2g", "relative_intensity": null, "raman_active": true, "kinetic_energy": "Cd 95%"}, {"frequency_cm-1": 153, "symmetry": "T1u", "relative_intensity": 8, "raman_active": false, "kinetic_energy": "Dy 66%, Cd 30%"}, {"frequency_cm-1": 172, "symmetry": "A2u", "relative_intensity": null, "raman_active": false, "kinetic_energy": "Dy 96%"}, {"frequency_cm-1": 187, "symmetry": "T1u", "relative_intensity": 100, "raman_active": false, "kinetic_energy": "S 74%, Dy 25%", "motion": "stretches Dy–S"}, {"frequency_cm-1": 204, "symmetry": "T2u", "relative_intensity": null, "raman_active": false, "kinetic_energy": "S 85%", "motion": "stretches Dy–S"}, {"frequency_cm-1": 208, "symmetry": "T1g", "relative_intensity": null, "raman_active": false, "kinetic_energy": "S 100%", "motion": "stretches Dy–S"}, {"frequency_cm-1": 212, "symmetry": "Eg", "relative_intensity": null, "raman_active": true, "kinetic_energy": "S 100%", "motion": "stretches Dy–S"}, {"frequency_cm-1": 237, "symmetry": "Eu", "relative_intensity": null, "raman_active": false, "kinetic_energy": "S 93%", "motion": "stretches Dy–S"}, {"frequency_cm-1": 251, "symmetry": "T2g", "relative_intensity": null, "raman_active": true, "kinetic_energy": "S 98%", "motion": "stretches Dy–S"}, {"frequency_cm-1": 276, "symmetry": "T1u", "relative_intensity": 45, "raman_active": false, "kinetic_energy": "S 88%", "motion": "stretches Dy–S and Cd–S"}, {"frequency_cm-1": 297, "symmetry": "T2g", "relative_intensity": null, "raman_active": true, "kinetic_energy": "S 97%", "motion": "stretches Dy–S and Cd–S"}, {"frequency_cm-1": 325, "symmetry": "A2u", "relative_intensity": null, "raman_active": false, "kinetic_energy": "S 96%", "motion": "stretches Dy–S and Cd–S"}, {"frequency_cm-1": 344, "symmetry": "A1g", "relative_intensity": null, "raman_active": true, "kinetic_energy": "S 100%", "motion": "stretches Cd–S and Dy–S"}]}, "structure": {"origin_choice": 2, "cell": {"a": 11.189}, "sites": [["Dy", "16c", 0, 0, 0], ["Cd", "8b", 0.375, 0.375, 0.375], ["S", "32e", 0.2433, 0.2433, 0.2433]], "relaxed_in": "r²SCAN+rVV10", "starting_structure": "a calculated one from the Materials Project"}, "ground_state": {"method": "r²SCAN+rVV10", "program": "our DFT code", "energy_above_hull_meV_per_atom": 16, "magnetic_order_without_4f_moments": "none"}, "notes_on_the_results": {"notes": ["The Born charges, as means over directions and each element's atoms, are 3.76 for Dy, 2.59 for Cd and −2.53 for S. A flat surface's strongest phonon polariton, at which the permittivity is −1, lies at 317 cm⁻¹, and most of its motion is that of lines of higher frequency than the one at 187 cm⁻¹."]}, "run_times": {"this_property": ["Our DFT code, r²SCAN+rVV10 finite-difference Γ-point phonons with their ground state (14 atoms, 4×4×4 k-mesh): 2.0 min on 16 vCPUs (AMD EPYC).", "Our DFT code, r²SCAN DFPT permittivity and Born charges with their ground state (14 atoms, 4×4×4 k-mesh, 6×6×6 k-mesh for the field's response in a reduced basis): 2.8 min on 16 vCPUs (AMD EPYC).", "Together these used 77 vCPU-minutes."]}}